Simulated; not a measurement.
{"formula": "NaLiRhO3", "space_group": "C2/m", "property": "relaxed structure and formation energy", "method": {"name": "r²SCAN", "program": "dft", "known_error": "On oxides and halides in our tests, it missed measured formation enthalpies by 0.07 eV per atom and volumes by 1% on average. Its competing phases and elements may have used any of our builds. Put on one zero, their energies agreed within 0.13 meV per atom in nine of ten, but about one magnetic run in fifty ended in another state."}, "notes": ["A learned potential took the relaxation's first steps, and DFT finished it. No distortion of lower symmetry was looked for, except any that an order of spins or orbitals brings, so the crystal may be unstable against one.", "The hull is built from a list of measured and predicted phases of these elements, in the same method. Most of those were relaxed by a learned potential and then loosely by DFT, which in a few left the potential's cell as it was.", "In our tests the cohesive energies of 22 transition metals missed by 0.4 eV per atom on average, and a compound carries its elements' errors in proportion.", "The states at the Fermi level are averaged over about 0.1 eV.", "A label such as Li1 counts that element's sites, in the structure's order.", "The formation energy is relative to bcc Na, bcc Li, fcc Rh and O₂ molecules.", "Our list of phases has no other structure of this formula, so none was compared.", "Without a U, r²SCAN can turn an insulating oxide or halide with moments into a metal.", "The calculation leaves out spin–orbit coupling, which is strong on Rh, and can change or remove the moments, and with them the order and any gap.", "r²SCAN can give a metal moments that are too large, or that the real one lacks, and can choose the wrong order."], "structure": {"cell": {"a": 5.276, "b": 9.007, "c": 5.345, "beta": 107.84}, "sites": [["Na", "4g", 0, 0.3401, 0], ["Li", "2a", 0, 0, 0], ["Li", "2d", 0, 0.5, 0.5], ["Rh", "4h", 0, 0.1661, 0.5], ["O", "4i", 0.2008, 0, 0.7257], ["O", "8j", 0.2418, 0.3264, 0.7067]], "relaxed_in": "r²SCAN", "before_relaxation": {"source": "a calculated one, made by putting other elements into a structure from the Materials Project or the Crystallography Open Database and relaxing it with the learned potential PET-OMat", "space_group": "C2/m", "cell": {"a": 5.33, "b": 9.158, "c": 5.383, "beta": 107.76}, "sites": [["Na", "4g", 0, 0.3402, 0], ["Li", "2a", 0, 0, 0], ["Li", "2d", 0, 0.5, 0.5], ["Rh", "4h", 0, 0.1669, 0.5], ["O", "4i", 0.1983, 0, 0.7233], ["O", "8j", 0.2422, 0.3272, 0.7055]]}}, "values": {"formation_energy_eV_per_atom": -1.488, "energy_above_hull_meV_per_atom": 13, "cohesive_energy_eV_per_atom": 4.26, "band_gap_eV": 0.0, "states_at_fermi_level_per_eV_per_atom": 0.56, "unenhanced_sommerfeld_coefficient_mJ_per_K2_per_mol_of_atoms": 1.33, "density_g_per_cm3": 4.97, "volume_Å3_per_atom": 10.07, "magnetic_order": "ferromagnetic", "kind_of_order_is_decided_in_this_method": true, "net_moment_μB_per_formula_unit": 1.0, "dimensions_of_bonding": 3, "is_polar": false, "nearest_neighbours_Å": {"Rh–O": 2.0, "Li–O": 2.06, "Na–O": 2.29}, "neighbours": {"Na": "6 O (2 at 2.29, 2 at 2.30 and 2 at 2.31 Å) [NaO₆ octahedron, angles 80 to 103°]", "Li1": "6 O (2 at 2.06 and 4 at 2.33 Å, the nearest two 180° apart) [LiO₆ octahedron, uneven bonds, angles 81 to 99°]", "Li2": "6 O (4 at 2.10 and 2 at 2.26 Å) [LiO₆ octahedron, angles 83 to 97°]", "Rh": "6 O (2 at 2.00, 2 at 2.01 and 2 at 2.02 Å) [RhO₆ octahedron, angles 82 to 96°]", "O1": "2 Rh at 2.01 Å, 2 Li at 2.06 and 2.26 Å and 2 Na at 2.30 Å", "O2": "2 Rh at 2.00 and 2.02 Å, 2 Li at 2.10 and 2.33 Å and 2 Na at 2.29 and 2.31 Å"}, "shortest_distances_of_other_pairs_Å": {"Na–Na": 2.88, "Rh–Rh": 2.99, "Na–Li": 3.01, "Li–Rh": 3.01, "Na–Rh": 3.1, "Li–Li": 3.13}, "lowest_mixture_of_other_formulas": [{"formula": "Na4LiRh3O8", "space_group": "R-3m", "share_of_atoms": 0.667, "formation_energy_eV_per_atom": -1.446, "structure_is_from": "Alexandria"}, {"formula": "Li3RhO4", "space_group": "C2/m", "share_of_atoms": 0.333, "formation_energy_eV_per_atom": -1.613, "structure_is_from": "OQMD"}], "energy_above_that_mixture_meV_per_atom": 13}, "notes_on_the_results": {"notes": ["Through its 6 O, Na shares edges with 3 Na, 5 Li and 4 Rh, and corners with 2 Li and 4 Rh. Through its 6 O, Li1 shares edges with 6 Na, 2 Li and 4 Rh, and corners with 2 Li (Li–O–Li 168°) and 4 Rh. Through its 6 O, Li2 shares edges with 4 Na, 2 Li and 6 Rh, and corners with 4 Na and 2 Li (Li–O–Li 168°). Through its 6 O, Rh shares edges with 4 Na, 5 Li and 3 Rh, and corners with 4 Na and 2 Li."]}, "run_times": {"relaxation_and_ground_state": ["The learned potential PET-MAD, first guess at the structure, which DFT may not use (12 atoms): 17 s on 4 vCPUs (AMD EPYC).", "r²SCAN single point, 7 runs (12 atoms): from 11 s (180 k-points, light settings) to 37 s (180 k-points, spin-polarised, light settings) on 4 vCPUs (Intel Xeon), summing to 2.4 min.", "r²SCAN single point, 18 runs (spin-polarised): from 4 s (12 atoms, 240 k-points, light settings) to 2.2 min (48 atoms, 288 k-points) on 16 vCPUs, summing to 7.8 min.", "r²SCAN relaxation, 6 runs (spin-polarised): from 28 s (24 atoms, 144 k-points, 13 steps) to 3.2 min (48 atoms, 72 k-points, 17 steps) on 16 vCPUs, summing to 6.3 min.", "r²SCAN single point with band energies, 3 runs (12 atoms, 1,152 k-points, spin-polarised): from 19 s (bands at 42 k-points) to 37 s (bands at 27 k-points) on 16 vCPUs, summing to 82 s.", "Together these used 4.3 vCPU-hours."]}}